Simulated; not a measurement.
{"material": "A free film of monoclinic (P2₁/c) HfO2 with (101) faces, 12 layers of cations thick, at its crystal's own lattice, bare", "series": ["A free film of monoclinic (P2₁/c) HfO2 with (101) faces, at its crystal's own lattice, bare. What changes is the thickness.", "A free film of HfO2 with faces that come from the fluorite cube's {110}, 12 layers of cations thick, at its crystal's own lattice, bare. What changes is the phase and its face.", "A free film of a compound in the phase monoclinic (P2₁/c) with (101) faces, 12 layers of cations thick, at its crystal's own lattice, bare. What changes is the compound."], "method": "Plane-wave PAW DFT in VASP 6.6.1, with static nuclei and a 600 eV cutoff, on a neutral periodic film of Hf24O48 with 14 Å of vacuum and a dipole correction. It was cut from the crystal's r²SCAN+rVV10 structure (indexed on a cell of 5.087, 5.183 and 5.249 Å at 90.0°, 99.3° and 90.0°), with a face of 5.183 × 7.878 Å at 90.0°. Energies are on a 2×1 k-mesh that is shifted off Γ. Levels are on a 2×2 one with Γ, which can miss a band's edge, and so are HSE06's energies, as differences from r²SCAN+rVV10's. One-shot HSE06 is HSE06's energy and levels on r²SCAN+rVV10's orbitals, without self-consistency. There is no vibrational energy, substrate or electrode. The learned potential PET-MAD, with an electrostatic term of ours, relaxed 673 arrangements of a face on 3 cuts of the crystal, with the inside held, and then 27 whole films. It also relaxed 6 starts made from the forms that like films take at another thickness or strain, in a smaller cell or in a like compound. With steps from PET-MAD, r²SCAN+rVV10 relaxed 1 structure. No larger cell was searched, and no other phase unless this film or a like one fell into it. Every atom was free, with no symmetry. The other functionals' values are single points on that structure and on its crystal's. By our own marks, a film keeps its phase if at most a twentieth of its middle layers' bonds break, as few are new, and as vectors they lie within 0.42 Å of the crystal's on average. A bond that moves by over 1.2 Å counts as broken.", "known_errors": ["r²SCAN+rVV10's bare surface energies, as means over Wulff shapes, against 17 measured on oxides, nearly all by calorimetry on powders: 28% off on average (our mark is 25%), and 7 are too large in size; the changes between them are 79% off (mark 50%), and 37 of 49 go the right way. This missed our marks. The measurements disagree too: monoclinic ZrO2 has 3.45 J/m² by its heat of solution (Radha et al., 2009), and 1.93 by that of adsorbing water (Drazin and Castro, 2015).", "r²SCAN+rVV10's shifts of the outer atoms, against 18 from diffraction on TiO2, Al2O3, MgO and ZnO: 64% off on average (our mark is 40%), and 12 are too large in size; 16 of 18 have the right sign. This missed our marks.", "The crystals' ionisation energies in HSE06, one-shot or self-consistent, against 9 from photoemission on oxides and GaN: 7% off on average (our mark is 10%), and 3 are too large in size; the changes between them are 71% off (mark 50%), and 24 of 27 go the right way. This missed our marks.", "A search with twice the effort, from another seed, found a lower form, by over 0.02 J/m², in 0 of 40 bare films that keep their phase. The largest gain was 0.00 J/m², or 0% of their mean surface energy.", "The records give the forms so found, but a film with no such start may have missed as much.", "In PBEsol, Quantum ESPRESSO's energies for each area differ from VASP's by 1.1% on average, in 82 of our bare films.", "On average over the 348 of our bare HfO2 films that had both, one-shot HSE06 differs from self-consistent HSE06 by 0.3% in the energy for each area, +0.05 eV (+0.6%) in the ionisation energy and +0.13 eV (+2.5%) in the gap.", "Another code, our DFT code, with its own PAW files, puts the polar, antipolar and tetragonal crystals' r²SCAN+rVV10 energies over the monoclinic's within 2.1 meV per cation of VASP's, and within 3.5%."], "thickness_at_the_crystal's_density_nm": 2.01, "r²SCAN+rVV10_phase": "Of the 84 bonds that its middle has as cut, it has broken 0, and it has made 0 new. As vectors they lie 0.05 Å from the crystal's. The coordination there is 6.7. So it keeps its phase.", "energies": {"about": "The film's energy over that of its crystal, for the area of its two faces, so it's their mean.", "surface_energy_J_per_m2": {"r²SCAN+rVV10": 2.129, "r²SCAN": 1.873, "PBEsol": 1.765, "LDA": 2.011, "one-shot HSE06": 1.709, "spread_as_percent_of_the_main_value": 20}, "the_compound's_usual_phase": "monoclinic (P2₁/c)", "the_film's_energy_over_that_phase's_crystal_meV_per_cation": {"r²SCAN+rVV10": 452.2, "r²SCAN": 397.8, "PBEsol": 374.9, "LDA": 427.1, "one-shot HSE06": 362.8}}, "r²SCAN+rVV10_stress": {"about": "The film's stress beyond its crystal's, as the mean of its two faces. It's positive where a face would shrink, and x is along the cell's first axis.", "surface_stress_N_per_m": {"xx": 1.42, "yy": -0.56, "xy": 0.01}}, "levels_eV": {"the_top's_vacuum_over_the_bottom's": {"r²SCAN+rVV10": -0.01, "r²SCAN": -0.01, "PBEsol": -0.01, "LDA": -0.01}, "about_the_edges": "Against the vacuum beside each face. The film's own edges are its last filled and first empty levels, wherever in the film they lie. The crystal's edges are those of the bulk, placed by the mean potential at the middle layers' cations, so they leave out surface states and confinement.", "the_film's_own_edges": {"r²SCAN+rVV10": {"top": {"ionisation_energy": 6.3, "electron_affinity": 1.74}, "bottom": {"ionisation_energy": 6.3, "electron_affinity": 1.75}, "gap": 4.55}, "one-shot HSE06": {"top": {"ionisation_energy": 7.03, "electron_affinity": 1.51}, "bottom": {"ionisation_energy": 7.04, "electron_affinity": 1.51}, "gap": 5.52}}, "the_crystal's_edges": {"r²SCAN+rVV10": {"top": {"ionisation_energy": 6.27, "electron_affinity": 1.71}, "bottom": {"ionisation_energy": 6.27, "electron_affinity": 1.72}, "gap": 4.55}, "one-shot HSE06": {"top": {"ionisation_energy": 7.0, "electron_affinity": 1.25}, "bottom": {"ionisation_energy": 7.01, "electron_affinity": 1.25}, "gap": 5.76}}}, "r²SCAN+rVV10_structure": {"about": "Coordinations are Hoppe's effective ones, with their weighted bond lengths. An anion's charge is Bader's, with its hydrogens'. A face's anions are those down to 1.2 Å under its outer layer of cations.", "space_group_within_0.05_A": "P2_1", "its_cut_leaves_two_like_faces": true, "the_crystal": {"coordination": 6.8, "bond_A": 2.125, "bader_charge_e": 2.65, "anions": ["4 O on 3 cations at 2.08 Å, -1.30 e", "4 O on 4 cations at 2.19 Å, -1.35 e"]}, "layers_of_cations_from_the_top": {"coordination": [4.8, 5.9, 6.7, 6.7, 6.7, 6.7, 6.7, 6.7, 6.7, 6.7, 5.9, 4.8], "bond_A": [2.021, 2.105, 2.123, 2.124, 2.124, 2.124, 2.124, 2.124, 2.124, 2.123, 2.105, 2.021], "bader_charge_e": [2.55, 2.64, 2.65, 2.65, 2.65, 2.65, 2.65, 2.65, 2.65, 2.65, 2.64, 2.55]}, "spacings_between_them_A": [1.224, 1.961, 1.613, 1.702, 1.668, 1.683, 1.668, 1.703, 1.612, 1.96, 1.224], "their_changes_from_the_crystal's_percent": [-26.8, 17.2, -3.6, 1.8, -0.2, 0.7, -0.3, 1.8, -3.6, 17.2, -26.8], "each_face's_anions_and_any_foreign_ones_inside": {"top": ["2 O on 2 cations at 1.98 Å, -1.26 e", "3 O on 3 cations at 2.11 Å, -1.31 e", "1 O on 4 cations at 2.18 Å, -1.36 e"], "bottom": ["2 O on 2 cations at 1.98 Å, -1.26 e", "3 O on 3 cations at 2.11 Å, -1.31 e", "1 O on 4 cations at 2.18 Å, -1.36 e"]}, "cell_A": [[5.183, 0.0, 0.0], [0.0, 7.878, 0.0], [0.0, 0.0, 33.3]], "fractional_positions": {"O": "0.7903 0.2626 0.7899; 0.2735 0.6258 0.7837; 0.2141 0.0354 0.7779; 0.7618 0.6590 0.7690; 0.2602 0.3676 0.7352; 0.7007 0.9870 0.7350; 0.7498 0.3991 0.7188; 0.3145 0.7868 0.7168; 0.2344 0.1116 0.6858; 0.8223 0.7349 0.6849; 0.1741 0.5169 0.6689; 0.7412 0.1414 0.6659; 0.6681 0.4780 0.6343; 0.2584 0.8552 0.6333; 0.7432 0.8797 0.6182; 0.3242 0.2561 0.6175; 0.8296 0.2235 0.5839; 0.2393 0.5948 0.5832; 0.7549 0.6240 0.5681; 0.1609 0.9945 0.5671; 0.6604 0.9673 0.5337; 0.2547 0.3366 0.5326; 0.7388 0.3672 0.5177; 0.3330 0.7355 0.5165; 0.8330 0.7101 0.4834; 0.2388 0.0784 0.4823; 0.7546 0.1090 0.4673; 0.1603 0.4783 0.4662; 0.6609 0.4510 0.4329; 0.2547 0.8217 0.4318; 0.7389 0.8509 0.4168; 0.3292 0.2223 0.4160; 0.8240 0.1896 0.3825; 0.2428 0.5658 0.3818; 0.7579 0.5904 0.3666; 0.1677 0.9675 0.3656; 0.2411 0.3041 0.3339; 0.6738 0.9286 0.3311; 0.3216 0.7108 0.3151; 0.7340 0.3341 0.3142; 0.8138 0.6588 0.2832; 0.2492 0.0466 0.2811; 0.1999 0.4585 0.2649; 0.7594 0.0777 0.2648; 0.2610 0.7864 0.2309; 0.7132 0.4100 0.2220; 0.7724 0.8199 0.2163; 0.2897 0.1829 0.2101", "Hf": "0.5588 0.4412 0.7716; 0.4569 0.8465 0.7695; 0.9817 0.1610 0.7420; 0.0408 0.6015 0.7256; 0.5477 0.9180 0.6754; 0.4559 0.3351 0.6744; 0.9562 0.6493 0.6278; 0.0363 0.0850 0.6252; 0.5394 0.3942 0.5769; 0.4543 0.8255 0.5738; 0.9550 0.1359 0.5267; 0.0382 0.5671 0.5238; 0.5380 0.8785 0.4762; 0.4552 0.3098 0.4732; 0.9538 0.6202 0.4261; 0.0394 0.0514 0.4231; 0.5359 0.3606 0.3748; 0.4559 0.7963 0.3722; 0.9553 0.1105 0.3256; 0.0472 0.5275 0.3245; 0.5401 0.8441 0.2743; 0.4811 0.2846 0.2581; 0.9558 0.5991 0.2305; 0.0581 0.0043 0.2283"}}, "run_times": ["a crystal's r²SCAN+rVV10 relaxation in VASP, with steps from PET-MAD (12 atoms): 473 s on 16 vCPUs (AMD EPYC).", "a search of the faces with the learned potential PET-MAD, 3 runs (72 atoms): 256 to 464 s each on 16 vCPUs (AMD EPYC, Intel Xeon).", "a film's r²SCAN+rVV10 relaxation in VASP, with steps from PET-MAD (72 atoms): 1,011 s on 16 vCPUs (Intel Xeon).", "relaxations with the learned potential PET-MAD, 2 runs (72 atoms): 39 to 41 s each on 8 vCPUs (AMD EPYC, Intel Xeon).", "a film's single points in VASP, in r²SCAN+rVV10, r²SCAN, PBEsol and the LDA, with Bader's charges by critic2 (72 atoms): 1,209 s on 16 vCPUs (Intel Xeon).", "a film's one-shot HSE06 single point in VASP, after one in r²SCAN+rVV10 (72 atoms): 960 s on 32 vCPUs (AMD EPYC).", "a crystal's single points in VASP, in r²SCAN+rVV10, r²SCAN, PBEsol and the LDA, with Bader's charges by critic2 (12 atoms): 256 s on 8 vCPUs (AMD EPYC).", "a crystal's one-shot HSE06 single point in VASP, after one in r²SCAN+rVV10, 2 runs (12 atoms): 135 to 252 s each on 8 vCPUs (AMD EPYC).", "a crystal's single points in VASP, in r²SCAN+rVV10, r²SCAN, PBEsol and the LDA, with Bader's charges by critic2 (12 atoms): 176 s on 16 vCPUs (AMD EPYC)."]}